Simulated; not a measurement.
{"property": "core-level binding energies and their shifts (XPS)", "surface": "hydroxylated monoclinic HfO₂(-111), with 2.3 terminal OH and 2.3 bridging OH per nm²", "species": "AlMeCl2 (dichloro(methyl)aluminium), adsorbed whole. 2 of its Cl are each bonded to 1 Hf of the surface; its Al is bonded to 2 O of the surface. It accepts 1 hydrogen bond. Within the slab 1 Hf–O bond opened and 1 Hf–O bond formed.", "structure_from": "r²SCAN+rVV10 in our DFT code relaxed it, after a search with a learned potential. It's the lowest structure found in which the adsorbate stays whole, and its reactions, which may lead lower, weren't searched for. In that functional it lies at -3.22 eV from the clean slab and the free adsorbate.", "series": ["Core levels after adsorption of the methylaluminium chlorides on hydroxylated monoclinic HfO₂(-111), with 2.3 terminal OH and 2.3 bridging OH per nm², changing the number of Cl", "Core levels after adsorption of compounds of Al on hydroxylated monoclinic HfO₂(-111), with 2.3 terminal OH and 2.3 bridging OH per nm², changing the ligands", "Core levels after adsorption of AlMeCl2 on hydroxylated crystalline oxides, changing the oxide", "Core levels after adsorption of AlMeCl2 on the metals, nitrides and oxides that meet in selective deposition, changing the surface", "Core levels after adsorption of AlMeCl2 on monoclinic HfO₂(-111), changing how the surface is ended"], "slab": "The slab was cut from the bulk crystal, with 3 trilayers, of which the lowest is held. Water was split on it, at places that were sought with the learned potential PET-MAD and ranked in r²SCAN+rVV10. Its back has the same ending, which is held too. Here its cell has 15 H, 78 O, 36 Hf, Al, C and 2 Cl in all, on 1.31 nm², which makes 0.76 of the added species per nm². A terminal OH can lean over to bridge two Hf at almost no change of energy, so an adsorbate can move it. On the like face of ZrO₂ every OH is bridging.", "definition": "A binding energy is the energy that takes one electron out of that atom's core shell, with the other electrons relaxed and the nuclei held, as in the main line of an X-ray photoelectron spectrum (XPS). It counts from the clean face's vacuum level, with the substrate's own lines held where they are on the clean face, as spectra are aligned in practice. A measured spectrum counts from the sample's Fermi level, and so lies several eV lower, so it's the distances between the lines here, the substrate's included, that compare with one. A shift is this line less the other, so that a positive one is a higher binding energy. Its initial-state part is the change in the depth of the shell's Kohn–Sham level without a hole, and its final-state part is the rest, which is negative where the hole is better screened. Satellites, multiplets and vibrations are left out.", "method": "Plane-wave PAW DFT in VASP 6.6.1, in r²SCAN, HSE06 and PBEsol, all on that one structure, with a cutoff of 450 eV, real-space projectors, Gaussian smearing of 0.05 eV, the Γ point, and the Coulomb kernel cut off across the vacuum. The PAW files are H, O, Hf_sv_GW, Al_GW, C and Cl_GW. Each energy is the difference of two self-consistent total energies, with and without the hole (ΔSCF). The hole is spherical and has no spin, and the rest of the core is frozen. The runs have no spin. The electron leaves the slab. Our own classical correction turns the thin slab, with a hole in every cell, into a thick solid with one hole. It treats the hole as a charge in a layered dielectric (after Komsa and Pasquarello, Phys. Rev. Lett. 110, 095505, 2013), whose permittivity is the slab's own answer to a field in r²SCAN. With a hole the bands' fillings are held, with few or no empty bands, so VASP's warnings of too few bands and of their order are expected. The energy is minimised until a step gains under 3 meV, or for at most 16 steps (twice, if those still gain over 30), in PBEsol from the ground state's orbitals, and then in each other functional from the last one's. That aims at the state which grows out of the ground state, though where the hole pulls an empty level down, electrons can drift into it. Charges are Bader's, from critic2, and count the hole's own. They're only a rough guide to a shift, since a hole makes its atom's basin swell, and the border between two atoms of one element moves easily. So a species' gain of Bader electrons overstates what the hole draws from the slab, most of all where its atom is bonded to the surface. A bond here is a distance within about 0.4 Å of the sum of two covalent radii.", "scale": "The calculation gives only differences, so each functional is made to match one measured line of each element, which no shift depends on: Al 2p3/2 at 72.7 eV from the Fermi level in aluminium (as given by Preobrajenski et al., 2021), with HSE06 made to match r²SCAN on AlCl3 gas instead; Cl 2p3/2 at 207.39 eV in HCl gas (as given by Beach, 1985); C 1s at 290.84 eV in CH4 gas (as given by Wang and Chong, 2025); Hf 4f7/2 at 14.2 eV from the Fermi level in hafnium (as given by the X-Ray Data Booklet), with HSE06 made to match r²SCAN on HfCl4 gas instead; O 1s at 539.9 eV in H2O gas (as given by Ozaki et al., 2016). ", "known_errors": "Our lab check was on OH, water and small molecules on oxides, half of them on TiO₂. r²SCAN missed 14 measured shifts between two lines of one element in one sample by 0.30 eV on average, or 11% of their mean size (HSE06 by 0.31 eV and PBEsol by 0.29 eV), and by 1.1 at most, and had the right sign in 14 of the 14 of 0.2 eV or more. It missed 4 distances between lines of unlike elements by 0.34 eV on average, or 0.16% (HSE06 by 0.26 eV and PBEsol by 0.53 eV), and by 0.5 at most. That met our own marks. It had no case like this one, with such a species on this sort of substrate, so these values' errors may be larger. A transition metal's own line in a compound is less sure: r²SCAN missed 6 measured shifts of Ti, Cr, Fe and Co between gases by 0.45 eV on average, or 18% (HSE06 by 0.30 eV). The scale of Al and Hf is set in a metallic crystal, and carries over to other materials less well. On such scales r²SCAN's binding energies of gases were off from measurements by -0.1 to +0.1 eV for Sn, -1.2 to -0.3 eV for Ti, -1.1 to -0.3 eV for Cr, +0.3 to +0.4 eV for Fe and +0.2 to +0.9 eV for Co (at most 0.3%), and no other element was tested. A distance between such a line and another element's has that error too, and shifts between like compounds should be surer. On the molecules by which we chose the PAW files, r²SCAN's shifts differed on average from those of all-electron PySCF, whose whole core relaxes, by 0.15 eV for Al (6%; 6 molecules; 0.09 eV in the final-state part alone), 0.09 eV for Cl (3%; 7 molecules; 0.03 eV in the final-state part alone), 0.05 eV for C (1%; 10 molecules; 0.03 eV in the final-state part alone), 0.04 eV for Hf (2%; 3 molecules; 0.25 eV in the final-state part alone) and 0.03 eV for O (2%; 8 molecules; 0.05 eV in the final-state part alone). In tests on a few insulators and semiconductors, a line moved by 0.03 eV on average and 0.16 at most with the holes twice as far apart, at the same coverage (21 holes, in PBEsol); by 0.03 eV on average and 0.10 at most with a thicker slab (9 holes, in PBEsol); by 0.01 eV on average and 0.08 at most with a finer k-mesh (15 holes, in PBEsol); by 0.03 eV on average and 0.13 at most with a cutoff of 600 eV and exact projectors (9 holes, in r²SCAN). Between our thin slabs of one compound, the distance of the substrate's own lines from each other varies by up to about 0.4 eV (0.7 in SrTiO₃). No shift of a surface species from a free molecule was checked against measurements, and such a one also has the error of the face's vacuum level. The lines are for this coverage, and include the field of the species in the other cells. In three PBEsol tests outside metals, a quarter of the coverage moved a line by 0.14 to 0.37 eV, or 14 to 27% of the species' change to the vacuum level. A line also depends on its structure: bonds 0.02 Å shorter moved one molecule's Hf 4f by 0.22 eV.", "substrate": {"about": "Its own lines are of a hole on one atom near the clean slab's middle, which is only 5 Å under its outermost atoms, moved by their initial-state shifts to the mean of that element's atoms there.", "binding_energy_eV": {"Hf 4f7/2": {"r²SCAN": 21.33, "HSE06": 21.31, "PBEsol": 20.97}, "O 1s": {"r²SCAN": 535.2, "HSE06": 535.2, "PBEsol": 535.35}}, "standard_deviation_of_those_atoms'_levels_in_r²SCAN_eV": {"Hf": 0.05, "O": 0.21}, "electronic_permittivity_in_the_slab's_middle_in_r²SCAN": 4.5, "change_of_the_vacuum_level_from_the_clean_face's_in_r²SCAN_eV": 0.42}, "lines": [{"line": "Al 2p3/2", "atom": "Al1", "which_is": "Al in AlMeCl2, bonded to C and 2 Cl, and to 2 O of the surface", "atoms_like_it_with_itself": 1, "bond_lengths_ang": {"C": [1.96], "Cl": [2.34, 2.36], "surface O": [1.83, 1.92]}, "height_over_the_clean_face's_outermost_heavy_atom_ang": 0.8, "binding_energy_eV": {"r²SCAN": 79.02, "HSE06": 79.0, "PBEsol": 78.81}, "shifts": [{"from": "free AlMeCl2's Al bonded to C and 2 Cl", "eV": {"r²SCAN": -2.52, "HSE06": -2.53, "PBEsol": -2.58}, "initial-state_part_in_r²SCAN_eV": -1.21, "final-state_part_in_r²SCAN_eV": -1.31}], "in_r²SCAN": {"bader_charge_without_and_with_the_hole_e": [2.41, 2.58], "species'_gain_of_bader_electrons_with_the_hole": 0.3, "correction_for_the_hole's_images_already_included_eV": 2.69}}, {"line": "Cl 2p3/2", "atom": "Cl2", "which_is": "Cl in AlMeCl2, bonded to Al, and to Hf of the surface", "atoms_like_it_with_itself": 1, "bond_lengths_ang": {"Al": [2.34], "surface Hf": [2.58]}, "height_over_the_clean_face's_outermost_heavy_atom_ang": 1.0, "binding_energy_eV": {"r²SCAN": 203.75, "HSE06": 203.74, "PBEsol": 203.76}, "shifts": [{"from": "free AlMeCl2's Cl bonded to Al", "eV": {"r²SCAN": -2.16, "HSE06": -2.14, "PBEsol": -2.15}, "initial-state_part_in_r²SCAN_eV": -0.59, "final-state_part_in_r²SCAN_eV": -1.57}], "in_r²SCAN": {"bader_charge_without_and_with_the_hole_e": [-0.75, -0.01], "species'_gain_of_bader_electrons_with_the_hole": 0.21, "correction_for_the_hole's_images_already_included_eV": 2.64}}, {"line": "Cl 2p3/2", "atom": "Cl3", "which_is": "Cl in AlMeCl2, bonded to Al, and to Hf of the surface", "atoms_like_it_with_itself": 1, "bond_lengths_ang": {"Al": [2.36], "surface Hf": [2.66]}, "hydrogen_bonds": ["accepted from O, 2.25 Å from the H"], "height_over_the_clean_face's_outermost_heavy_atom_ang": 0.6, "binding_energy_eV": {"r²SCAN": 204.18, "HSE06": 204.17, "PBEsol": 204.17}, "shifts": [{"from": "free AlMeCl2's Cl bonded to Al", "eV": {"r²SCAN": -1.71, "HSE06": -1.7, "PBEsol": -1.73}, "initial-state_part_in_r²SCAN_eV": -0.11, "final-state_part_in_r²SCAN_eV": -1.6}], "in_r²SCAN": {"bader_charge_without_and_with_the_hole_e": [-0.77, -0.02], "species'_gain_of_bader_electrons_with_the_hole": 0.2, "correction_for_the_hole's_images_already_included_eV": 2.59}}, {"line": "C 1s", "atom": "C4", "which_is": "C in AlMeCl2, bonded to 3 H and Al", "atoms_like_it_with_itself": 1, "bond_lengths_ang": {"H": [1.09, 1.1, 1.1], "Al": [1.96]}, "height_over_the_clean_face's_outermost_heavy_atom_ang": 2.7, "binding_energy_eV": {"r²SCAN": 287.77, "HSE06": 287.83, "PBEsol": 287.91}, "shifts": [{"from": "free AlMeCl2's C bonded to 3 H and Al", "eV": {"r²SCAN": -2.6, "HSE06": -2.59, "PBEsol": -2.56}, "initial-state_part_in_r²SCAN_eV": -1.62, "final-state_part_in_r²SCAN_eV": -0.98}], "in_r²SCAN": {"bader_charge_without_and_with_the_hole_e": [-0.68, -1.35], "species'_gain_of_bader_electrons_with_the_hole": 0.15, "correction_for_the_hole's_images_already_included_eV": 2.99}}, {"line": "Hf 4f7/2", "atom": "Hf5", "which_is": "surface Hf bonded to 6 O, and to Cl of the species", "atoms_like_it_with_itself": 2, "bond_lengths_ang": {"O": [2.01, 2.08, 2.15, 2.17, 2.19, 2.27], "species Cl": [2.58]}, "height_over_the_clean_face's_outermost_heavy_atom_ang": -1.6, "binding_energy_eV": {"r²SCAN": 21.5, "HSE06": 21.49, "PBEsol": 21.13}, "shifts": [{"from": "the substrate's own line", "eV": {"r²SCAN": 0.17, "HSE06": 0.18, "PBEsol": 0.15}, "initial-state_part_in_r²SCAN_eV": 0.09, "final-state_part_in_r²SCAN_eV": 0.08}], "in_r²SCAN": {"bader_charge_without_and_with_the_hole_e": [2.64, 2.77], "range_of_the_like_atoms'_initial-state_shifts_from_this_one_eV": [0.0, 0.22], "correction_for_the_hole's_images_already_included_eV": 2.38}}, {"line": "O 1s", "atom": "O6", "which_is": "surface O bonded to 3 Hf, and to Al of the species", "atoms_like_it_with_itself": 1, "bond_lengths_ang": {"Hf": [2.2, 2.27, 2.35], "species Al": [1.92]}, "height_over_the_clean_face's_outermost_heavy_atom_ang": -1.1, "binding_energy_eV": {"r²SCAN": 535.42, "HSE06": 535.42, "PBEsol": 535.52}, "shifts": [{"from": "the substrate's own line", "eV": {"r²SCAN": 0.21, "HSE06": 0.23, "PBEsol": 0.18}, "initial-state_part_in_r²SCAN_eV": -0.02, "final-state_part_in_r²SCAN_eV": 0.23}], "in_r²SCAN": {"bader_charge_without_and_with_the_hole_e": [-1.46, -0.88], "correction_for_the_hole's_images_already_included_eV": 2.42}}, {"line": "O 1s", "atom": "O7", "which_is": "surface O bonded to H and Hf, and to Al of the species", "atoms_like_it_with_itself": 1, "bond_lengths_ang": {"H": [0.96], "Hf": [2.13], "species Al": [1.83]}, "height_over_the_clean_face's_outermost_heavy_atom_ang": 0.3, "binding_energy_eV": {"r²SCAN": 536.96, "HSE06": 536.92, "PBEsol": 536.95}, "shifts": [{"from": "the substrate's own line", "eV": {"r²SCAN": 1.76, "HSE06": 1.73, "PBEsol": 1.6}, "initial-state_part_in_r²SCAN_eV": 0.34, "final-state_part_in_r²SCAN_eV": 1.42}], "in_r²SCAN": {"bader_charge_without_and_with_the_hole_e": [-1.4, -0.88], "correction_for_the_hole's_images_already_included_eV": 2.58}}, {"line": "Hf 4f7/2", "atom": "Hf8", "which_is": "surface Hf bonded to 7 O", "atoms_like_it_with_itself": 1, "bond_lengths_ang": {"O": "2.08 to 2.35"}, "height_over_the_clean_face's_outermost_heavy_atom_ang": -1.8, "binding_energy_eV": {"r²SCAN": 21.47, "HSE06": 21.47, "PBEsol": 21.1}, "shifts": [{"from": "the substrate's own line", "eV": {"r²SCAN": 0.15, "HSE06": 0.16, "PBEsol": 0.13}, "initial-state_part_in_r²SCAN_eV": 0.04, "final-state_part_in_r²SCAN_eV": 0.11}], "in_r²SCAN": {"bader_charge_without_and_with_the_hole_e": [2.67, 2.82], "correction_for_the_hole's_images_already_included_eV": 2.34}}], "agreement_of_the_functionals": {"shifts_whose_sign_they_agree_on": 8, "shifts_whose_sign_they_disagree_on": 0, "their_mean_span": "0.05 eV, or 4% of the shifts' mean size"}, "clean_face's_top_atoms'_binding_energies_in_r²SCAN_eV": ["O bonded to H and Hf, 0.0 Å deep: 535.96", "Hf bonded to 7 O, 1.9 Å deep: 21.28", "Hf bonded to 7 O, 2.2 Å deep: 21.59", "O bonded to H and 2 Hf, 0.6 Å deep: 536.22", "O bonded to 3 Hf, 1.3 Å deep: 534.75", "O bonded to 3 Hf, 1.2 Å deep: 535.15", "Hf bonded to 6 O, 1.9 Å deep: 21.52", "O bonded to 4 Hf, 2.8 Å deep: 535.51", "O bonded to 3 Hf, 2.0 Å deep: 534.75", "O bonded to 3 Hf, 1.7 Å deep: 535.11", "O bonded to 3 Hf, 3.2 Å deep: 535.19"], "structure": {"about": "In Å, with z along the outward normal. The atoms with lines are numbered, and the rest of the species and the slab's nearest atoms follow.", "cell_ang": [[11.87, 0.0, 0.0], [-4.945, 11.033, 0.0], [0.0, 0.0, 25.0]], "atoms": ["Al1 0.00 0.00 0.00", "Cl2 0.51 2.28 0.15", "Cl3 -2.34 0.16 -0.20", "C4 0.12 -0.28 1.94", "Hf5 1.01 2.22 -2.37", "O6 -0.05 0.27 -1.90", "O7 0.71 -1.60 -0.51", "Hf8 0.50 -1.90 -2.61", "H -0.29 -1.25 2.24", "H -0.42 0.49 2.50", "H 1.16 -0.25 2.28", "H 1.08 -2.22 0.13", "O 2.26 3.74 -2.78", "O 0.54 -2.07 -4.68", "O 1.94 1.16 -3.91", "O 1.59 -3.66 -2.78", "O 2.51 -1.27 -2.66", "O -0.77 -3.49 -1.98", "O -0.76 2.16 -3.59", "O 2.77 1.32 -1.49", "O -0.08 4.10 -2.06", "Hf -2.02 0.61 -2.81", "O -1.52 -1.36 -3.37", "H -3.12 -1.84 -0.85", "H 3.25 2.01 -0.97", "O -3.97 0.04 -2.70", "O -3.62 -2.42 -1.44", "Hf 3.59 -3.10 -2.76", "O 3.29 -3.65 -0.82", "O -3.09 2.42 -2.56", "Hf 3.72 0.32 -3.06", "Hf 0.34 -5.28 -2.51", "Hf 1.16 5.58 -2.77", "Hf -2.52 -3.39 -3.05", "Hf -1.20 -1.27 -5.52"]}, "run_times": ["the ground state of a slab in VASP, in PBEsol and then r²SCAN and then HSE06, with its answer to a field (133 atoms): 2,472 s on 16 vCPUs (Intel Xeon).", "a core hole of a slab in VASP, in PBEsol and then r²SCAN and then HSE06, 8 runs (133 atoms): 1,880 to 2,836 s each on 16 vCPUs (Intel Xeon)."]}